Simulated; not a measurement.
{"formula": "La4PtIn", "space_group": "F-43m", "property": "electric field gradients and quadrupole couplings", "method": {"name": "r²SCAN", "program": "dft", "known_error": "These runs use the DFT code's usual PAW data, as the ground state did."}, "notes": ["The gradients are for atoms at rest. Vzz is the tensor's principal value of largest size. A coupling is the size of eQVzz/h, for the isotope's tabulated quadrupole moment Q (Stone, IAEA, INDC(NDS)-0833, 2021). A site's number counts its element's sites in the structure's order.", "Spin–orbit coupling is left out, which can move the gradients at and beside Pt and In. In our tests it moved some heavy elements' by next to nothing, and Bi's in Bi₂Se₃ by over half.", "At La1, La2, La3 and In, a coarser mesh of k-points may change the gradient by up to a quarter, or by 0.04 × 10²¹ V/m² where it is small.", "We haven't compared a gradient at Pt with measurement, so the known error doesn't cover it.", "The gradients are those of the magnetic state, whose order, uneven filling of the orbitals or slight distortion can give a site a gradient or an asymmetry that the structure's symmetry forbids. Where it makes a site's atoms differ, the largest is given. An NQR line leaves out the hyperfine field of that order, which would split it."], "caution": "Some of these results are doubtful; see the notes after them.", "values": {"sites": {"La1": {"Vzz_1e21_V_per_m2": -7.32, "asymmetry": 0.0, "isotope": "139La", "quadrupole_coupling_size_MHz": 36.5, "highest_NQR_line_MHz": 7.82}, "La2": {"Vzz_1e21_V_per_m2": -6.42, "asymmetry": 0.03, "isotope": "139La", "quadrupole_coupling_size_MHz": 32.0, "highest_NQR_line_MHz": 6.85}, "La3": {"Vzz_1e21_V_per_m2": -7.01, "asymmetry": 0.87, "isotope": "139La", "quadrupole_coupling_size_MHz": 34.9, "highest_NQR_line_MHz": 6.87}, "Pt": {"Vzz_1e21_V_per_m2": 32.9, "asymmetry": 0.0, "Vzz_axis": "along ⟨111⟩"}, "In": {"Vzz_1e21_V_per_m2": 7.9, "asymmetry": 0.0, "isotope": "115In", "quadrupole_coupling_size_MHz": 147, "highest_NQR_line_MHz": 24.6}}}, "structure": {"cell": {"a": 14.437}, "sites": [["La", "16e", 0.0995, 0.0995, 0.0995], ["La", "24f", 0.3139, 0, 0], ["La", "24g", 0.5538, 0.25, 0.25], ["Pt", "16e", 0.8921, 0.8921, 0.8921], ["In", "16e", 0.3293, 0.3293, 0.3293]], "relaxed_in": "r²SCAN", "starting_structure": "a calculated one from the Alexandria database"}, "ground_state": {"method": "r²SCAN", "program": "dft", "energy_above_hull_meV_per_atom": 13, "magnetic_order": "ferromagnetic"}, "notes_on_the_results": {"notes": ["Among the atoms of Pt, Vzz lies along 4 different directions.", "By Löwdin's projections in the DFT code, Pt's d orbitals hold 8.92 electrons, and dxy + dx²−y² − (dxz + dyz)/2 − dz² is 0.00, with z along the axis of Vzz. These counts move charge from anions to cations, so they compare only between sites with like neighbours, and to about 0.03 electron. A positive imbalance makes Vzz more positive, but uneven p orbitals, which aren't counted, often outweigh it.", "The gradient at Pt is what is left of large parts that cancel.", "Where the asymmetry is near 1, Vzz's sign and axis say little.", "The remaining notes are on the crystal's structure and ground state.", "DFT often gives a metal weak moments that the real one lacks, so this one's may not be real."]}, "run_times": {"this_property": ["r²SCAN single point with electric field gradients (24 atoms, 7×7×7 k-mesh, spin-polarised): 9.9 min on 16 vCPUs (Intel Xeon).", "r²SCAN single point with electric field gradients on a coarser k-mesh as a check (24 atoms, 5×5×5 k-mesh, spin-polarised): 17 min on 4 vCPUs (Intel Xeon).", "r²SCAN single point (24 atoms, 128 k-points, spin-polarised): 86 s on 16 vCPUs (AMD EPYC).", "Together these used 4.2 vCPU-hours."]}}